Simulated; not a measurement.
{"series": "one dangling bond's passivants (at H114, a dangling bond on Si, backed by two Si and one O) in a stack of Hf₀.₅Zr₀.₅O₂/SiO₂ on Si(001), by the passivant", "what_changes": "the passivant", "about": "These values are gathered from the members' own records, and the series may have further members that aren't given here. A pair of members is compared in the methods that have both. The methods disagree on it if two put it in opposite orders, each by more than any stated margin, and it's otherwise too close to tell if one is within that margin. Signs are counted likewise. A percentage is null where the mean size is within the margin. Agreement between methods doesn't show that they're right.", "quantities": [{"quantity": "the binding energy against the free atoms or radicals, in eV, with the Fermi level at mid-gap in Si", "methods_and_checks": ["Plane-wave PAW DFT, with waves that fade out about a cutoff of 510 eV and end at 561, the one k-point (¼, ¼, ¼) and 0.01 eV of Gaussian smearing. The meta-GGA r²SCAN and the screened hybrid HSE06 each relaxed all the atoms, at a fixed lattice. The learned potential PET-MAD proposed the forms. Each defect is in its lowest held charge, and a group such as OH is whole unless a note says otherwise. A layer's band edges are calculated apart, in the same functional on a k-mesh, and lined up by the potential at its inner atoms. They are the bulk material's, and lack a thin layer's confinement, though a monolayer's are those of the lone sheet. A crystal's have r²SCAN's shift from spin–orbit coupling, which nothing else has, and a glass's lie in the tails of its bands. Against 10 measured activation energies of H₂'s reaction with dangling bonds and of the H's loss, with zero-point terms, HSE06 was 0.35 eV off on average (16% of their size). That missed our marks, but beat predicting no change between like cases. The others' mean misses were: HISS 0.36 eV (17%), r²SCAN 0.39 eV (18%). At the Si and Ge of a channel, its barriers counted from H₂ in the gas were on average 0.33 eV too low (21%), and its energies to free an H atom 0.48 eV too high (18%). Some of the measured barriers count from H₂ dissolved in the oxide, which could move that first error by 0.1 eV (6%) either way. Those are all in Si, SiGe, SiC or SiO₂, and no other material's, passivant's or step's energy was checked. r²SCAN's anharmonic X–H stretches were on average 2.6% from 12 measured ones, some of them on free surfaces. That failed our check, as it did no better between like cases than predicting no change. Against 10 measured levels of dangling bonds at Si and SiC under SiO₂, HSE06 was 0.58 eV off on average (28% of the gap). That failed our check, as it did no better between like cases than predicting no change. On Si its +1/0 levels were on average 0.31 eV too low (28%), and its 0/−1 levels 0.13 eV too high (12%). On SiC those of a C adatom over a second-layer C, which may not be the measured centre, were 2.01 eV too high (62%). Against 46 measured levels of main-group defects in bulk crystals, placed in the middle of such stacks' channels, HSE06 gave a value for 43, and was 0.13 eV off on average (7% of the gap). That missed our marks, but beat predicting no change between like cases. Against 24 measured levels of transition metals placed likewise, HSE06 was 0.18 eV off on average (13% of the gap). That passed our check. Against 9 measured levels in insulators, which are less surely assigned, HSE06 gave a value for 7, and was 0.54 eV off on average (8% of the insulator's calculated gap), mostly too low. That missed our marks, but beat predicting no change between like cases. Against 36 measured valence offsets at insulators, HSE06 was 0.73 eV off on average (36% of their size), mostly too low. That missed our marks, but beat predicting no change between like cases. HSE06's isotropic hyperfine couplings were a median of 22% from 9 measured ones. That missed our marks, but beat predicting no change between like cases. For Hf₀.₅Zr₀.₅O₂/SiO₂ on Si(001), the HSE06 barrier for holes from Si into amorphous SiO₂, as a mean over its interfaces, is 0.60 eV (13%) under the median of 4 laboratories' measurements. For Hf₀.₅Zr₀.₅O₂/SiO₂ on Si(001), the HSE06 barrier for electrons from the valence edge of Si into amorphous SiO₂, as a mean over its interfaces, is 0.63 eV (15%) under the median of 2 laboratories' measurements. "], "members": [{"member": "F", "note": "The stack was built round an H atom at this site, so a larger passivant may have less room than one that was there as the insulator grew.", "HSE06": 6.23, "HISS": 6.35, "r²SCAN": 6.36}, {"member": "H", "HSE06": 3.64, "HISS": 3.7, "r²SCAN": 3.65}], "agreement": {"margin": 0.05, "all methods": {"on_each_member's_sign": {"agree": 2, "disagree": 0}, "on_each_pair's_order": {"agree": 1, "disagree": 0}}, "HISS against HSE06": {"on_each_member's_sign": {"agree": 2, "disagree": 0}, "on_each_pair's_order": {"agree": 1, "disagree": 0}, "mean_difference": 0.09, "mean_absolute_difference_as_percent_of_the_mean_size": 1.8, "mean_absolute_difference_in_changes_between_members_as_percent_of_their_mean_size": 2.3}, "r²SCAN against HSE06": {"on_each_member's_sign": {"agree": 2, "disagree": 0}, "on_each_pair's_order": {"agree": 1, "disagree": 0}, "mean_difference": 0.07, "mean_absolute_difference_as_percent_of_the_mean_size": 1.4, "mean_absolute_difference_in_changes_between_members_as_percent_of_their_mean_size": 4.6}}}, {"quantity": "the energy that passivation takes up, in eV, with atoms exchanged with their elements and the Fermi level at mid-gap in Si", "methods_and_checks": ["Plane-wave PAW DFT, with waves that fade out about a cutoff of 510 eV and end at 561, the one k-point (¼, ¼, ¼) and 0.01 eV of Gaussian smearing. The meta-GGA r²SCAN and the screened hybrid HSE06 each relaxed all the atoms, at a fixed lattice. The learned potential PET-MAD proposed the forms. Each defect is in its lowest held charge, and a group such as OH is whole unless a note says otherwise. A layer's band edges are calculated apart, in the same functional on a k-mesh, and lined up by the potential at its inner atoms. They are the bulk material's, and lack a thin layer's confinement, though a monolayer's are those of the lone sheet. A crystal's have r²SCAN's shift from spin–orbit coupling, which nothing else has, and a glass's lie in the tails of its bands. Against 10 measured activation energies of H₂'s reaction with dangling bonds and of the H's loss, with zero-point terms, HSE06 was 0.35 eV off on average (16% of their size). That missed our marks, but beat predicting no change between like cases. The others' mean misses were: HISS 0.36 eV (17%), r²SCAN 0.39 eV (18%). At the Si and Ge of a channel, its barriers counted from H₂ in the gas were on average 0.33 eV too low (21%), and its energies to free an H atom 0.48 eV too high (18%). Some of the measured barriers count from H₂ dissolved in the oxide, which could move that first error by 0.1 eV (6%) either way. Those are all in Si, SiGe, SiC or SiO₂, and no other material's, passivant's or step's energy was checked. r²SCAN's anharmonic X–H stretches were on average 2.6% from 12 measured ones, some of them on free surfaces. That failed our check, as it did no better between like cases than predicting no change. Against 10 measured levels of dangling bonds at Si and SiC under SiO₂, HSE06 was 0.58 eV off on average (28% of the gap). That failed our check, as it did no better between like cases than predicting no change. On Si its +1/0 levels were on average 0.31 eV too low (28%), and its 0/−1 levels 0.13 eV too high (12%). On SiC those of a C adatom over a second-layer C, which may not be the measured centre, were 2.01 eV too high (62%). Against 46 measured levels of main-group defects in bulk crystals, placed in the middle of such stacks' channels, HSE06 gave a value for 43, and was 0.13 eV off on average (7% of the gap). That missed our marks, but beat predicting no change between like cases. Against 24 measured levels of transition metals placed likewise, HSE06 was 0.18 eV off on average (13% of the gap). That passed our check. Against 9 measured levels in insulators, which are less surely assigned, HSE06 gave a value for 7, and was 0.54 eV off on average (8% of the insulator's calculated gap), mostly too low. That missed our marks, but beat predicting no change between like cases. Against 36 measured valence offsets at insulators, HSE06 was 0.73 eV off on average (36% of their size), mostly too low. That missed our marks, but beat predicting no change between like cases. HSE06's isotropic hyperfine couplings were a median of 22% from 9 measured ones. That missed our marks, but beat predicting no change between like cases. For Hf₀.₅Zr₀.₅O₂/SiO₂ on Si(001), the HSE06 barrier for holes from Si into amorphous SiO₂, as a mean over its interfaces, is 0.60 eV (13%) under the median of 4 laboratories' measurements. For Hf₀.₅Zr₀.₅O₂/SiO₂ on Si(001), the HSE06 barrier for electrons from the valence edge of Si into amorphous SiO₂, as a mean over its interfaces, is 0.63 eV (15%) under the median of 2 laboratories' measurements. "], "members": [{"member": "F", "note": "The stack was built round an H atom at this site, so a larger passivant may have less room than one that was there as the insulator grew.", "HSE06": -5.45, "HISS": -5.7, "r²SCAN": -5.5}, {"member": "H", "HSE06": -1.37, "HISS": -1.44, "r²SCAN": -1.32}], "agreement": {"margin": 0.05, "all methods": {"on_each_member's_sign": {"agree": 2, "disagree": 0}, "on_each_pair's_order": {"agree": 1, "disagree": 0}}, "HISS against HSE06": {"on_each_member's_sign": {"agree": 2, "disagree": 0}, "on_each_pair's_order": {"agree": 1, "disagree": 0}, "mean_difference": -0.16, "mean_absolute_difference_as_percent_of_the_mean_size": 4.7, "mean_absolute_difference_in_changes_between_members_as_percent_of_their_mean_size": 4.4}, "r²SCAN against HSE06": {"on_each_member's_sign": {"agree": 2, "disagree": 0}, "on_each_pair's_order": {"agree": 1, "disagree": 0}, "mean_difference": 0.0, "mean_absolute_difference_as_percent_of_the_mean_size": 1.5, "mean_absolute_difference_in_changes_between_members_as_percent_of_their_mean_size": 2.5}}}]}